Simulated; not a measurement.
{"formula": "Na2Cr2SiS6", "space_group": "C2/m", "property": "band gap", "method": {"name": "HSE06, without phonons or spin–orbit coupling", "program": "dft", "known_error": "In our tests on 44 magnetic insulators of 3d metals, HSE06 missed the measured gap, mostly an edge of absorption, by 0.7 eV on average, and was usually too wide."}, "notes": ["Whether the gap is direct is judged in the zone of the magnetic cell, which is twice as large as the crystal's primitive cell and folds its bands.", "HSE06 can open a false gap in a magnetic chalcogenide, pnictide or intermetallic compound of V, Cr, Fe, Co or Ni that is really a metal, or make a real gap far too wide: in one of our tests three times the measured one.", "Excitations within a partly filled d shell can absorb light far below this gap.", "The remaining notes are on the crystal's structure and ground state.", "r²SCAN can choose the wrong magnetic order, or give one to a crystal that really has none."], "structure": {"cell": {"a": 6.035, "b": 10.353, "c": 6.952, "beta": 106.87}, "sites": [["Na", "4g", 0, 0.1708, 0], ["Cr", "4h", 0, 0.3343, 0.5], ["Si", "2c", 0, 0, 0.5], ["S", "4i", 0.2504, 0, 0.305], ["S", "8j", 0.2263, 0.1614, 0.6932]], "relaxed_in": "r²SCAN", "starting_structure": "a calculated one from the Alexandria database"}, "values": {"band_gap_eV": 2.78, "gap_type": "indirect", "least_direct_gap_eV": 2.98}, "ground_state": {"method": "r²SCAN", "program": "dft", "energy_above_hull_meV_per_atom": 17, "band_gap_eV": 2.1, "magnetic_order": "antiferromagnetic"}, "run_times": {"this_property": ["HSE06 single point with band energies (22 atoms, 18 k-points, bands at 13 k-points, spin-polarised): 93 s on 16 vCPUs (Intel Xeon)."]}}